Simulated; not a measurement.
{"formula": "EuSn2Br6", "space_group": "R-3m", "property": "Bader charges", "method": {"name": "r²SCAN+rVV10, with Bader's analysis of the density", "program": "our DFT code", "known_error": "In our tests on over 100 crystals, our DFT code's and VASP's mean charges of an element differed by 0.01 e in the median, and by about 0.3 e at most, in perchlorates, where our DFT code's match a calculation with all the electrons."}, "notes": ["Sites are numbered by element in the order of the structure's list, and are given only where an element's atoms differ by 0.05 e or more.", "A Bader charge is not an oxidation state: in a salt it's usually smaller, and in an alloy it also counts how the atoms share the space.", "Our own script averages the atoms' charges, and gives any maximum of the density on a bond between two like atoms of a non-metal or metalloid to those atoms.", "Electrons between the atoms, as in an electride, count as an atom's unless the density has a maximum there.", "The values leave out spin–orbit coupling.", "The remaining notes are on the crystal's structure and ground state.", "r²SCAN can make the volume of a compound of divalent Eu 5% too small."], "caution": "The crystal's structure or ground state is in some doubt; see the notes after the results.", "values": {"mean_charges_e": {"Eu": 1.53, "Sn": 1.19, "Br": -0.65}, "charges_of_unlike_sites_e": {"Br1": -0.6, "Br2": -0.59, "Br3": -0.76}, "mean_basin_volumes_Å3": {"Eu": 20.8, "Sn": 24.1, "Br": 39.4}}, "structure": {"cell": {"a": 4.368, "c": 55.989}, "sites": [["Eu", "3a", 0, 0, 0], ["Sn", "6c", 0, 0, 0.4446], ["Br", "6c", 0, 0, 0.0821], ["Br", "6c", 0, 0, 0.193], ["Br", "6c", 0, 0, 0.3044]], "relaxed_in": "r²SCAN+rVV10", "starting_structure": "a calculated one, made by putting other elements into a structure from the Materials Project or the Crystallography Open Database and relaxing it with the learned potential PET-OMat"}, "ground_state": {"method": "r²SCAN+rVV10", "program": "our DFT code", "energy_above_hull_meV_per_atom": 58, "magnetic_order": "ferromagnetic", "kind_of_order_is_decided_in_this_method": false}, "notes_on_the_results": {"notes": ["The remaining notes are on the crystal's structure and ground state.", "The magnetic order is undecided, since the lowest states are too close to rank with confidence.", "r²SCAN puts europium's filled 4f states too high, which often closes a gap, and then makes its magnetic order unreliable. In that functional the crystal's electrons nearly fill whole bands, so the real one may well be a semiconductor.", "Spin–orbit coupling takes the ground state's density of states at the Fermi level from 0.19 to 0.07 per eV per atom.", "r²SCAN+rVV10 can choose the wrong magnetic order in a metal."]}, "run_times": {"this_property": ["Our DFT code, r²SCAN+rVV10 single point with Bader charges (9 atoms, 338 k-points, spin-polarised): 42 s on 16 vCPUs (Intel Xeon)."]}}